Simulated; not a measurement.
{"formula": "BaSr3Co4O12", "space_group": "P1", "property": "relaxed structure and formation energy", "method": {"name": "r²SCAN+U (U = 2.3 eV on Co)", "program": "dft", "known_error": "On oxides and halides with a U in our tests, it missed measured formation enthalpies by 0.03 eV per atom and volumes by 1% on average. Its competing phases and elements may have used any of our builds. Put on one zero, their energies agreed within 0.13 meV per atom in nine of ten, but about one magnetic run in fifty ended in another state."}, "notes": ["A learned potential took the relaxation's first steps, and DFT finished it. No distortion of lower symmetry was looked for, except any that an order of spins or orbitals brings, so the crystal may be unstable against one.", "The hull is built from a list of measured and predicted phases of these elements, in the same method. Most of those were relaxed by a learned potential and then loosely by DFT, which in a few left the potential's cell as it was.", "The energies of the metals with a U, and of O₂, F₂ and Cl₂, each have a shift that is fitted to measured formation enthalpies.", "A label such as Sr1 counts that element's sites, in the structure's order.", "The formation energy is relative to bcc Ba, fcc Sr (ferromagnetic in r²SCAN, unlike the real metal; the moments lower that metal by about 8 meV per Sr atom), Co's fitted energy and O₂'s fitted energy.", "In our tests on oxides, the gap in r²SCAN with a U missed measured ones by 0.5 eV on average, and was about as often too wide as too narrow.", "r²SCAN+U can choose the wrong magnetic order, or give one to a crystal that really has none.", "With a U, an order of the d orbitals can distort a crystal far more than it really does."], "caution": "Some of these results are doubtful; see the notes after them.", "structure": {"cell": {"a": 4.857, "b": 5.493, "c": 9.394, "alpha": 90.08, "beta": 90.68, "gamma": 90.03}, "sites": [["Ba", "1a", 0, 0, 0], ["Sr", "1a", 0.012, 0.5001, 0.5017], ["Sr", "1a", 0.5037, 0.4985, 0.1692], ["Sr", "1a", 0.5166, 0.9992, 0.6674], ["Co", "1a", 0.1762, 0.4996, 0.8305], ["Co", "1a", 0.3529, 0.9995, 0.3407], ["Co", "1a", 0.6762, 0.4997, 0.8301], ["Co", "1a", 0.8533, 0.9998, 0.3405], ["O", "1a", 0.095, 0.2271, 0.2662], ["O", "1a", 0.1063, 0.772, 0.2662], ["O", "1a", 0.119, 0, 0.4923], ["O", "1a", 0.4082, 0.4998, 0.6797], ["O", "1a", 0.4323, 0.7233, 0.9081], ["O", "1a", 0.4355, 0.2757, 0.9077], ["O", "1a", 0.5893, 0.0002, 0.1886], ["O", "1a", 0.6078, 0.2251, 0.4153], ["O", "1a", 0.6177, 0.7742, 0.415], ["O", "1a", 0.9141, 0.7223, 0.7521], ["O", "1a", 0.9174, 0.277, 0.7519], ["O", "1a", 0.9365, 0.4999, 0.9828]], "relaxed_in": "r²SCAN+U (U = 2.3 eV on Co)", "before_relaxation": {"source": "a calculated one from the Materials Project", "space_group": "Pmm2", "cell": {"a": 4.767, "b": 5.536, "c": 9.585}, "sites": [["Ba", "1a", 0, 0, 0], ["Sr", "1b", 0, 0.5, 0.4982], ["Sr", "1c", 0.5, 0, 0.3353], ["Sr", "1d", 0.5, 0.5, 0.8299], ["Co", "2e", 0.2496, 0, 0.6622], ["Co", "2f", 0.25, 0.5, 0.1709], ["O", "1a", 0, 0, 0.5101], ["O", "1b", 0, 0.5, 0.0185], ["O", "1c", 0.5, 0, 0.8147], ["O", "1d", 0.5, 0.5, 0.3224], ["O", "2g", 0, 0.2337, 0.7356], ["O", "2g", 0, 0.2727, 0.2498], ["O", "2h", 0.5, 0.2303, 0.5873], ["O", "2h", 0.5, 0.2712, 0.0937]]}}, "values": {"formation_energy_eV_per_atom": -1.941, "energy_above_hull_meV_per_atom": 8, "band_gap_eV": 1.54, "gap_is_direct": false, "least_direct_gap_eV": 1.66, "density_g_per_cm3": 5.48, "volume_Å3_per_atom": 12.53, "magnetic_order": "ferrimagnetic", "kind_of_order_is_decided_in_this_method": true, "net_moment_μB_per_formula_unit": 0.0, "dimensions_of_bonding": 3, "is_polar": true, "nearest_neighbours_Å": {"Co–O": 1.82, "Sr–O": 2.52, "Ba–O": 2.68}, "neighbours": {"Ba": "12 O (9 at 2.68 to 2.84 and 3 at 3.24 to 3.35 Å) [distorted BaO₁₂ anticuboctahedron]", "Sr1 and Sr3": "9 O at 2.52 to 2.80 Å [3 more O at 3.37 to 3.41 Å]", "Sr2": "12 O (9 at 2.62 to 2.81 and 3 at 3.25 to 3.40 Å) and 3 Co (2 at 3.27 and 1 at 3.30 Å) [distorted SrO₁₂ anticuboctahedron]", "Co1, Co2, Co3 and Co4": "6 O at 1.82 to 1.91 Å [CoO₆ octahedron, angles 80 to 100°]", "O1 and O2": "2 Co at 1.86 to 1.90 Å (81° apart), 3 Sr (2 at 2.62 to 2.71 and 1 at 3.35 to 3.40 Å) and 1 Ba at 2.83 to 2.84 Å", "O3, O4, O8 and O9": "2 Co at 1.82 to 1.91 Å (81° apart) and 3 Sr at 2.52 to 2.81 Å", "O5 and O6": "2 Co at 1.85 to 1.90 Å (81° apart), 2 Ba (1 at 2.74 to 2.75 and 1 at 3.24 to 3.26 Å) and 2 Sr at 2.75 to 2.77 Å", "O7, O10 and O11": "2 Co at 1.84 to 1.91 Å (81° apart), 1 Ba at 2.68 to 2.81 Å and 2 Sr at 2.58 to 2.79 Å", "O12": "2 Co at 1.85 and 1.90 Å (81° apart), 2 Sr at 2.75 and 3.25 Å and 2 Ba at 2.77 Å"}, "shortest_distances_of_other_pairs_Å": {"Co–Co": 2.43, "Sr–Co": 3.16, "Ba–Co": 3.28, "Ba–Sr": 3.89, "Sr–Sr": 3.95}, "lowest_mixture_of_other_formulas": [{"formula": "Sr6Co5O15", "space_group": "R3", "share_of_atoms": 0.354, "formation_energy_eV_per_atom": -2.112, "structure_is_from": "the Materials Project"}, {"formula": "SrCo3O6", "space_group": "C2", "share_of_atoms": 0.273, "formation_energy_eV_per_atom": -1.619, "structure_is_by_analogy": true}, {"formula": "BaCoO3", "space_group": "P6_3/mmc", "share_of_atoms": 0.25, "formation_energy_eV_per_atom": -1.956, "structure_is_from": "the Materials Project"}, {"formula": "SrO2", "space_group": "C2/c", "share_of_atoms": 0.123, "formation_energy_eV_per_atom": -2.196, "structure_is_from": "OQMD"}], "energy_above_that_mixture_meV_per_atom": 8}, "notes_on_the_results": {"notes": ["The crystal's relaxation moved far from the starting structure.", "The crystal's structure is within 0.1 Å of space group Pm.", "The crystal's relaxation began in space group Pmm2 with 20 atoms in the primitive cell, and didn't keep that symmetry.", "Through its 12 O, Ba shares faces with 2 Ba, 5 Sr and 6 Co, an edge with 1 Sr, and corners with 2 Ba, 4 Sr and 6 Co. Through its 9 O, Sr1 shares faces with 1 Sr and 3 Co, edges with 5 Sr and 3 Co, and corners with 4 Ba, 2 Sr and 3 Co. Through its 12 O, Sr2 shares faces with 4 Ba, 3 Sr and 6 Co, an edge with 1 Sr, and corners with 6 Sr and 6 Co. Through its 9 O, Sr3 shares faces with 1 Ba and 3 Co, edges with 1 Ba, 4 Sr and 3 Co, and corners with 6 Sr and 3 Co. Through its 6 O, each Co shares faces with 1 to 2 Ba, 2 to 4 Sr and 2 Co, edges with 1 to 2 Sr, and corners with 1 to 2 Ba and 2 to 4 Sr.", "The SrO₂ in the mixture lies 9 meV per atom below a measured form, which is in space group I4/mmm (COD 1010114).", "No other structure of this formula was found to lie lower.", "Its opposed Co moments are equal, as in an antiferromagnet, and it counts as ferrimagnetic only because no symmetry relates their sites.", "The pattern of the opposed spins is in doubt, since the order that was lowest in rougher runs seems to lack a change of structure by which the ground state gained.", "Occupations of the d shells' natural orbitals, out of 1 for each spin, with U = 2.3 eV on Co: Co4, majority 1.00 × 2, 0.99, 0.54 × 2 and minority 1.00, 0.99, 0.48, 0.38, 0.22; Co2, majority 1.00 × 2, 0.99, 0.54, 0.53 and minority 1.00, 0.99, 0.48, 0.38, 0.22; Co3, majority 1.00 × 2, 0.99, 0.54, 0.53 and minority 1.00, 0.99, 0.49, 0.38, 0.21; Co1, majority 1.00 × 2, 0.99, 0.54, 0.53 and minority 1.00, 0.99, 0.45, 0.40, 0.23.", "The electrons with a U may settle in several states, and this is the lowest that a search found in this cell. The orbitals with a U have less symmetry than the starting structure, and the atoms were free to follow.", "The band gap runs from the top of the valence bands at Γ in the spin of the positive moments to the bottom of the conduction bands at the zone-boundary point k = (0, 0.5, −0.5) in the other. The least direct gap within one spin lies at Γ. Here k is in the reciprocal axes of the conventional cell."]}, "run_times": {"relaxation_and_ground_state": ["r²SCAN+U single point, 22 runs (20 atoms): from 17 s (40 k-points, light settings) to 51 s (40 k-points, spin-polarised) on 4 vCPUs (AMD EPYC), summing to 13 min.", "r²SCAN+U single point, 97 runs (spin-polarised): from 15 s (20 atoms, 40 k-points, light settings) to 4.0 min (40 atoms, 96 k-points) on 16 vCPUs, summing to 70 min.", "r²SCAN+U search for the lowest filling of the orbitals, 4 runs (20 atoms, 12 k-points, spin-polarised, light settings): 3.2 to 15 min each on 4 vCPUs (AMD EPYC), summing to 33 min.", "r²SCAN+U relaxation, 18 runs (spin-polarised): from 22 s (20 atoms, 40 k-points, 2 steps) to 9.1 min (20 atoms, 144 k-points, 25 steps) on 16 vCPUs, summing to 38 min.", "r²SCAN+U single point, 2 runs (20 atoms, spin-polarised): 5.2 min (108 k-points, light settings) and 6.7 min (144 k-points) on 16 vCPUs (AMD EPYC).", "r²SCAN+U single point with band energies, 2 runs (20 atoms, 144 k-points, spin-polarised): 62 s (bands at 44 k-points) and 1.8 min (bands at 143 k-points) on 16 vCPUs (AMD EPYC).", "Together these used 36 vCPU-hours."]}}